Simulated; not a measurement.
{"formula": "PbS", "space_group": "Fm-3m", "property": "effective masses", "method": {"name": "HSE06 with spin–orbit coupling and without phonons, as the bare bands' conductivity masses, averaged over each edge's carriers at 300 K", "program": "dft"}, "notes": ["The remaining notes are on the crystal's structure and ground state.", "The ground state's two gaps alone don't show whether spin–orbit coupling has inverted the bands.", "Without spin–orbit coupling, the gap in r²SCAN+rVV10 of a compound of Pb, Bi or Po can be far wider than the real one, as it is in PbTe and Bi₂Te₃.", "With spin–orbit coupling a gap in r²SCAN+rVV10 is usually too narrow, unless the bands are inverted, so it needn't be nearer the real one than the gap without."], "caution": "Some of these results are doubtful; see the notes after them.", "structure": {"cell": {"a": 5.941}, "sites": [["Pb", "4a", 0, 0, 0], ["S", "4b", 0.5, 0.5, 0.5]], "relaxed_in": "r²SCAN+rVV10", "starting_structure": "a measured one from the Crystallography Open Database"}, "values": {"electron_mass_mₑ": 0.11, "electron_density_of_states_mass_mₑ": 0.24, "effective_density_of_conduction_states_at_300_K_per_cm3": 2.9e+18, "hole_mass_mₑ": 0.1, "hole_density_of_states_mass_mₑ": 0.23, "effective_density_of_valence_states_at_300_K_per_cm3": 2.8e+18}, "measured": ["The measured electron mass is 0.105 ± 0.015 mₑ, the longitudinal mass, at 4 K (quoted by Egerton, thesis, 1968).", "The measured hole mass is 0.075 ± 0.01 mₑ, the transverse mass, at 4 K (quoted by Egerton, thesis, 1968).", "Measured: electron mass 0.16 m_e (halite).", "Measured: electron mass 0.16 m_e (300 K, n-type, 1-17e17 cm-3, apparent Faraday mass assuming spherical energy surfaces, Faraday rotation).", "Measured: electron mass 0.16 m_e (halite, density-of-states).", "Measured: hole mass 0.1 m_e.", "Measured: hole mass 0.1 m_e (approximate)."], "ground_state": {"method": "r²SCAN+rVV10", "program": "dft", "energy_above_hull_meV_per_atom": 0, "magnetic_order": "none"}, "notes_on_the_results": {"notes": ["Electrons at 300 K, from the DFT code's levels in HSE06, with spin–orbit coupling. The sums are on a k-mesh of 442,368 points, which is filled where there are carriers. HSE06's levels were found at 22 distinct points, and give a gap of 0.29 eV. The electrons lie in four valleys at L.", "Over all their valleys, the conductivity mass is 0.11 mₑ in all directions. The density-of-states mass is 0.24 mₑ, and so the complexity factor is 3.3, which is that mass over the conductivity mass's harmonic mean in all three directions, both unrounded, to the power 3/2. Among the calculated states within 0.1 eV of the edge, the next band lies at least 1.70 eV higher at the same wavevector.", "The least direct gap is only 0.29 eV. Light masses often go nearly as that gap, and then share HSE06's error in it. Their mean at 300 K can be well above the mass at the edge itself.", "Holes at 300 K, from the DFT code's levels in HSE06, with spin–orbit coupling. The sums are on a k-mesh of 389,344 points, which is filled where there are carriers. HSE06's levels were found at 23 distinct points, and give a gap of 0.29 eV. The holes lie in four valleys at L.", "Over all their valleys, the conductivity mass is 0.10 mₑ in all directions. The density-of-states mass is 0.23 mₑ, and so the complexity factor is 3.5, which is that mass over the conductivity mass's harmonic mean in all three directions, both unrounded, to the power 3/2. Among the calculated states within 0.1 eV of the edge, the next band lies at least 2.06 eV lower at the same wavevector."], "on_the_method": {"known_error": "We have no test on so narrow a gap, and in our tests on 15 crystals without moments and with gaps over 1 eV, HSE06's electron masses were typically 10% from the measured ones, while holes' are less sure."}}, "run_times": {"this_property": ["HSE06 single point with band energies (2 atoms, 7×7×7 k-mesh, bands at 1 k-point): 7 s on 16 vCPUs (Intel Xeon).", "r²SCAN single point with band energies, 2 runs (2 atoms, 5×5×5 k-mesh, bands at 34 k-points): 2 to 3 s each on 4 vCPUs (AMD EPYC).", "r²SCAN+SOC single point with band energies, 14 runs (2 atoms, 5×5×5 k-mesh): from 2 s (bands at 7 k-points) to 7 s (bands at 20 k-points) on 4 vCPUs, summing to 63 s.", "HSE06+SOC single point with band energies, 7 runs (2 atoms, 5×5×5 k-mesh): from 12 s (bands at 1 k-point) to 70 s (bands at 20 k-points) on 16 vCPUs, summing to 3.5 min.", "Together these used 63 vCPU-minutes."]}}